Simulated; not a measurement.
{"material": "amorphous SiO₂/largely crystalline HfO₂ with an oxide layer of 50% Ba and 50% Bi", "family": "dipole layers between amorphous silica and largely crystalline hafnia", "design": {"dopant": "Ba", "codopant": "Bi", "share": 50}, "added_cations_1e14_per_cm2": {"Ba": 3.63, "Bi": 3.63}, "method": "Learned potentials made this structure. NEP89 quenched the two films, and PET-MAD relaxed them, and then, with every mass set to 25 u, melted the middle of the stack at 5000 K, held it at 3200 K for 4.5 ps, cooled it to 1400 K in 9 ps and then to 100 K, and relaxed it. r²SCAN at 500 eV (PAW, Γ point, dipole correction) then relaxed it for up to 12 steps, towards 0.12 eV/Å. Atoms tagged 0 stayed where the potentials put them, and those tagged 2 moved as one body. The undoped stacks' and crystalline oxides' values were calculated beforehand in the DFT code, with the same PAW files. A threshold shift is the vacuum step of a blank, which is the same stack with a layer of HfO₂, less this stack's.", "check_against_measurements": "This method missed its check: for six elements, differences between mean shifts were 0.32 V off, where 0.25 was allowed and predicting no change gives 0.44. That supports a large change's direction, and not its size. The other quantities are unchecked. No measured shift was compared for Ba. No measured shift was compared for Bi.", "limits": "There is no silicon channel, gate metal or fixed charge, and the layer was put at the interface by hand. The potentials have no explicit long-range electrostatics. PET-MAD's energies favour large dipoles more than r²SCAN's do, so it probably exaggerates differences between layers. The slab's free faces can set its gap. The melt's height is fixed by an assumed volume for each oxide, which the added thickness mostly repeats.", "note": "This is one small glass. Its step scatters from glass to glass by 0.6 to 1.2 V, depending on the layer, so only the mean of many is a prediction. A state's shares are as the DFT code divides it among the atoms, and another division would give other shares.", "zero_of_the_shifts": "The blank only adds HfO₂ to HfO₂, which should shift nothing, yet its vacuum step lies 0.26 ± 0.05 V from that of the stack with no layer, for an unknown cause. So the zero of these shifts is unsure by about that much, and those from the blank were mostly more negative than the measured ones.", "threshold_shift_of_all_cells_V": {"mean": -1.156, "standard_error": 0.077, "cells": 127, "mean_from_the_stack_with_no_layer": -0.893}, "left_out_of_the_mean_because": "the gap was under 0.2 eV", "r2SCAN": {"vacuum_step_hafnia_less_silica_eV": 4.303, "slab_gap_eV": 0.03, "highest_filled_state_shares": {"O": 0.96, "Si": 0.0, "Hf": 0.04, "Ba": 0.0, "Bi": 0.0}, "lowest_empty_state_shares": {"O": 0.62, "Si": 0.14, "Hf": 0.0, "Ba": 0.24, "Bi": 0.0}, "threshold_shift_V": -5.963, "largest_force_left_eV_per_angstrom": 0.116, "dopants": {"Ba": {"effective_coordination_number": 5.42, "oxygen_bond_angstrom": 2.762, "share_of_its_oxygens_on_Si": 0.33, "share_of_its_oxygens_on_Hf": 0.71}, "Bi": {"effective_coordination_number": 4.35, "oxygen_bond_angstrom": 2.255, "share_of_its_oxygens_on_Si": 0.33, "share_of_its_oxygens_on_Hf": 0.67}}, "Si_O_Si_bridges": 45, "oxygens_on_one_Si": 6, "O_O_bonds": 0}, "structure_from_the_learned_potentials": {"cell_angstrom": [10.5, 10.5, 30.0], "elements": "O O O O O O Si O O O O Si O Si O O O O O O Si Si O O O Si O O Si Si O O Si O O O Si Si O O O Si O Si O Si O O O O O Si Si Si O O Si Si O Si O Si O Si O O O Si O O O Si O Hf Hf O O Hf O Hf Hf O O Hf O O Hf O O O O O Hf Hf Hf O O O O O O Hf O Hf O O O Hf O Hf O Hf Hf Hf O O Hf O O O O O O Hf O O O O O O O O Hf O O O Hf Hf O O Hf Hf O O O Ba O Ba O O Ba Bi Bi Bi O O O O Bi Ba O O", "tags": "011100101001001010101011100101000010110010110100011001110010010011011101122211221122222221111111222122221222111221111121211112221121122121222111111111111111111111", "positions_angstrom": [[5.513, 0.102, 5.681], [9.634, 0.721, 9.968], [8.308, 7.154, 12.247], [6.49, 7.061, 10.274], [1.048, 9.253, 6.444], [4.401, 6.578, 8.569], [4.38, 3.281, 9.805], [0.268, 1.223, 5.639], [6.467, 2.617, 11.867], [9.171, 1.807, 7.626], [7.974, 6.078, 5.511], [6.069, 4.188, 11.878], [6.774, 4.021, 6.49], [9.333, 6.546, 8.253], [8.118, 0.203, 12.256], [2.059, 8.61, 8.758], [9.934, 8.907, 11.265], [5.366, 3.629, 8.571], [9.113, 6.442, 9.836], [2.837, 3.448, 9.131], [5.225, 7.657, 9.513], [8.251, 4.642, 6.29], [4.768, 4.421, 10.865], [5.252, 0.362, 12.62], [5.527, 4.943, 13.205], [6.03, 10.327, 8.695], [4.247, 4.987, 6.527], [6.439, 0.311, 10.155], [10.263, 1.562, 8.778], [2.58, 8.642, 10.309], [8.074, 7.434, 7.698], [4.642, 2.486, 6.272], [9.298, 1.867, 6.006], [9.106, 3.44, 5.568], [0.184, 0.66, 12.329], [2.879, 0.58, 6.18], [5.748, 1.202, 11.391], [1.688, 6.074, 11.924], [4.71, 0.629, 8.154], [7.489, 8.835, 5.584], [2.479, 0.447, 13.359], [4.408, 0.924, 6.564], [2.004, 7.289, 10.923], [1.766, 0.694, 11.984], [7.22, 0.104, 7.641], [3.955, 4.761, 13.773], [5.75, 8.758, 8.458], [9.016, 5.047, 7.679], [2.831, 7.26, 6.624], [1.904, 2.156, 11.251], [2.15, 10.064, 10.872], [1.318, 0.357, 6.56], [1.547, 7.996, 7.35], [1.594, 3.348, 10.286], [2.873, 5.715, 12.924], [1.352, 4.778, 10.944], [7.268, 7.373, 6.265], [4.265, 6.544, 6.947], [4.019, 5.305, 15.284], [5.257, 3.793, 6.959], [1.049, 0.831, 8.097], [7.828, 6.403, 10.915], [5.643, 7.14, 6.305], [7.098, 10.354, 6.029], [4.49, 1.848, 10.475], [4.187, 8.44, 10.447], [0.276, 7.023, 7.633], [9.464, 10.494, 11.474], [7.417, 4.896, 11.285], [0.339, 3.049, 9.237], [8.124, 0.929, 5.367], [9.763, 7.874, 12.543], [9.413, 9.875, 20.856], [0.434, 1.921, 24.202], [0.434, 7.176, 24.2], [5.686, 3.074, 24.624], [7.509, 9.863, 18.632], [10.306, 2.533, 17.865], [9.188, 8.326, 24.625], [9.185, 9.761, 23.096], [2.726, 8.715, 17.455], [9.761, 8.683, 13.902], [2.179, 8.323, 24.626], [7.434, 7.177, 24.205], [7.433, 0.672, 22.616], [3.933, 0.672, 22.613], [2.184, 4.51, 23.103], [5.684, 8.325, 24.633], [9.184, 5.883, 24.574], [1.804, 2.912, 17.794], [2.199, 4.531, 20.963], [2.184, 6.723, 17.532], [2.935, 4.534, 16.854], [5.787, 8.913, 17.909], [3.266, 1.426, 17.717], [9.083, 4.71, 21.027], [7.437, 3.398, 22.809], [3.934, 5.923, 22.618], [0.437, 5.914, 22.621], [3.973, 2.793, 16.388], [0.436, 3.389, 22.811], [3.933, 7.174, 24.205], [5.681, 0.634, 24.57], [2.183, 9.759, 23.095], [4.906, 0.399, 18.314], [0.434, 8.638, 22.802], [2.187, 5.881, 24.575], [5.686, 4.514, 23.099], [6.485, 0.977, 15.196], [3.922, 10.34, 20.234], [7.345, 8.635, 16.318], [5.684, 9.762, 23.101], [9.188, 4.512, 23.102], [8.952, 9.348, 17.47], [10.104, 2.508, 15.815], [3.555, 3.232, 13.527], [0.486, 0.299, 20.265], [5.672, 9.918, 20.972], [2.182, 3.071, 24.631], [3.678, 1.944, 19.862], [3.934, 3.397, 22.814], [2.099, 10.46, 18.701], [6.342, 7.152, 18.449], [3.982, 3.877, 20.268], [7.883, 3.771, 14.902], [9.183, 0.631, 24.569], [3.935, 8.645, 22.816], [0.433, 0.664, 22.617], [5.719, 4.16, 20.977], [10.094, 0.525, 18.202], [7.433, 5.924, 22.621], [10.45, 4.75, 18.487], [0.203, 6.44, 17.206], [9.184, 3.073, 24.628], [5.682, 5.883, 24.573], [2.105, 9.876, 21.049], [7.434, 1.928, 24.198], [0.3, 4.273, 20.398], [7.433, 8.645, 22.814], [2.183, 0.629, 24.567], [3.933, 1.924, 24.199], [8.02, 2.098, 15.874], [8.227, 2.64, 17.741], [4.021, 4.677, 18.489], [9.296, 6.02, 15.808], [6.598, 5.93, 16.282], [1.141, 4.922, 15.949], [7.863, 7.231, 20.432], [0.312, 6.589, 12.614], [3.959, 8.64, 19.063], [7.235, 1.5, 20.192], [7.353, 9.701, 14.32], [0.639, 10.248, 15.053], [9.98, 4.444, 14.618], [4.404, 8.537, 16.46], [8.935, 0.134, 15.63], [0.045, 2.332, 20.012], [2.67, 0.169, 16.205], [4.208, 1.351, 14.48], [1.429, 4.299, 7.119], [9.53, 7.635, 18.332], [0.632, 8.67, 16.523]]}, "structure_after_r2SCAN": {"cell_angstrom": [10.5, 10.5, 30.0], "elements": "O O O O O O Si O O O O Si O Si O O O O O O Si Si O O O Si O O Si Si O O Si O O O Si Si O O O Si O Si O Si O O O O O Si Si Si O O Si Si O Si O Si O Si O O O Si O O O Si O Hf Hf O O Hf O Hf Hf O O Hf O O Hf O O O O O Hf Hf Hf O O O O O O Hf O Hf O O O Hf O Hf O Hf Hf Hf O O Hf O O O O O O Hf O O O O O O O O Hf O O O Hf Hf O O Hf Hf O O O Ba O Ba O O Ba Bi Bi Bi O O O O Bi Ba O O", "tags": "011100101001001010101011100101000010110010110100011001110010010011011101122211221122222221111111222122221222111221111121211112221121122121222111111111111111111111", "positions_angstrom": [[5.513, 0.102, 5.681], [9.615, 0.69, 9.925], [8.308, 7.12, 12.246], [6.489, 7.065, 10.266], [1.048, 9.253, 6.444], [4.401, 6.578, 8.569], [4.388, 3.273, 9.819], [0.268, 1.223, 5.639], [6.457, 2.618, 11.868], [9.171, 1.807, 7.626], [7.974, 6.078, 5.511], [6.053, 4.183, 11.899], [6.774, 4.021, 6.49], [9.333, 6.546, 8.253], [8.031, 0.195, 12.178], [2.059, 8.61, 8.758], [9.906, 8.906, 11.275], [5.366, 3.629, 8.571], [9.095, 6.432, 9.829], [2.837, 3.448, 9.131], [5.218, 7.663, 9.524], [8.251, 4.642, 6.29], [4.769, 4.429, 10.856], [5.193, 0.332, 12.601], [5.511, 4.974, 13.196], [6.03, 10.327, 8.695], [4.247, 4.987, 6.527], [6.429, 0.325, 10.138], [10.263, 1.562, 8.778], [2.558, 8.617, 10.328], [8.074, 7.434, 7.698], [4.642, 2.486, 6.272], [9.298, 1.867, 6.006], [9.106, 3.44, 5.568], [0.111, 0.699, 12.29], [2.879, 0.58, 6.18], [5.762, 1.181, 11.424], [1.678, 6.049, 11.935], [4.71, 0.629, 8.154], [7.489, 8.835, 5.584], [2.39, 0.437, 13.38], [4.408, 0.924, 6.564], [2.035, 7.219, 10.884], [1.701, 0.671, 12.003], [7.22, 0.104, 7.641], [3.955, 4.711, 13.781], [5.75, 8.758, 8.458], [9.016, 5.047, 7.679], [2.831, 7.26, 6.624], [1.897, 2.109, 11.22], [2.088, 10.014, 10.908], [1.318, 0.357, 6.56], [1.547, 7.996, 7.35], [1.593, 3.33, 10.299], [2.862, 5.653, 12.914], [1.312, 4.75, 10.956], [7.268, 7.373, 6.265], [4.265, 6.544, 6.947], [3.963, 5.228, 15.296], [5.257, 3.793, 6.959], [1.049, 0.831, 8.097], [7.815, 6.388, 10.92], [5.643, 7.14, 6.305], [7.098, 10.354, 6.029], [4.505, 1.842, 10.471], [4.174, 8.461, 10.434], [0.276, 7.023, 7.633], [9.404, 10.49, 11.464], [7.393, 4.88, 11.257], [0.344, 3.042, 9.229], [8.124, 0.929, 5.367], [9.741, 7.877, 12.56], [9.283, 9.878, 20.873], [0.302, 1.936, 24.229], [0.302, 7.191, 24.227], [5.554, 3.09, 24.65], [7.394, 9.868, 18.651], [10.179, 2.54, 17.92], [9.056, 8.341, 24.652], [9.053, 9.776, 23.123], [2.632, 8.658, 17.507], [9.699, 8.673, 13.919], [2.047, 8.339, 24.653], [7.302, 7.193, 24.232], [7.301, 0.687, 22.642], [3.801, 0.687, 22.64], [2.052, 4.525, 23.13], [5.552, 8.34, 24.659], [9.052, 5.899, 24.6], [1.673, 2.884, 17.755], [2.079, 4.534, 20.987], [2.06, 6.661, 17.528], [2.803, 4.478, 16.846], [5.659, 8.896, 18.014], [3.13, 1.393, 17.78], [8.939, 4.706, 21.045], [7.305, 3.413, 22.836], [3.802, 5.938, 22.645], [0.305, 5.93, 22.647], [3.815, 2.702, 16.336], [0.304, 3.404, 22.838], [3.801, 7.189, 24.231], [5.549, 0.649, 24.597], [2.051, 9.774, 23.122], [4.77, 0.373, 18.353], [0.302, 8.654, 22.829], [2.055, 5.897, 24.602], [5.554, 4.53, 23.126], [6.391, 0.862, 15.257], [3.784, 10.345, 20.303], [7.237, 8.572, 16.378], [5.552, 9.778, 23.128], [9.056, 4.528, 23.129], [8.861, 9.338, 17.55], [9.985, 2.462, 15.836], [3.634, 3.176, 13.473], [0.353, 0.304, 20.324], [5.551, 9.926, 20.984], [2.05, 3.086, 24.658], [3.526, 1.945, 19.885], [3.802, 3.412, 22.841], [1.977, 10.452, 18.713], [6.224, 7.147, 18.573], [3.858, 3.881, 20.299], [7.728, 3.658, 14.869], [9.051, 0.646, 24.596], [3.803, 8.661, 22.842], [0.301, 0.68, 22.644], [5.596, 4.135, 20.987], [9.974, 0.524, 18.233], [7.301, 5.939, 22.648], [10.348, 4.724, 18.511], [0.077, 6.384, 17.232], [9.052, 3.088, 24.655], [5.55, 5.898, 24.6], [1.961, 9.874, 21.077], [7.302, 1.943, 24.225], [0.171, 4.292, 20.464], [7.301, 8.661, 22.841], [2.051, 0.644, 24.594], [3.801, 1.939, 24.226], [7.916, 2.038, 15.903], [8.103, 2.673, 17.74], [3.916, 4.592, 18.46], [9.126, 5.917, 15.868], [6.478, 5.773, 16.563], [1.022, 4.906, 15.908], [7.79, 7.257, 20.525], [0.322, 6.619, 12.607], [3.82, 8.621, 19.117], [7.104, 1.55, 20.266], [7.28, 9.571, 14.459], [0.576, 10.249, 15.147], [9.83, 4.379, 14.645], [4.319, 8.479, 16.533], [8.836, 0.066, 15.684], [-0.059, 2.346, 20.03], [2.574, 0.104, 16.222], [4.142, 1.282, 14.547], [1.464, 4.276, 7.142], [9.421, 7.594, 18.348], [0.527, 8.659, 16.558]]}, "run_times": ["melt and quench of 2 cells with the learned potential PET-MAD, 64 runs (162 atoms): 2,281 to 5,493 s each on 4 vCPUs (AMD EPYC, Intel Xeon).", "r²SCAN relaxation, 128 runs (162 atoms): 98 to 1,058 s each on 16 vCPUs (AMD EPYC, Intel Xeon).", "HSE06 single point, 4 runs (162 atoms): 398 to 1,083 s each on 16 vCPUs (AMD EPYC, Intel Xeon)."]}